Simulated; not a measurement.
{"formula": "Y3IrSn2", "space_group": "Pnma", "property": "band gap", "method": {"name": "HSE06, without phonons or spin–orbit coupling", "program": "dft", "known_error": "In our tests HSE06 closed several narrow gaps, of up to 0.3 eV, and an optical one of 0.75 eV. A zero can also be false where the real crystal has a lower symmetry."}, "caution": "Some of these results are doubtful; see the notes after them.", "values": {"band_gap_eV": 0.0}, "structure": {"cell": {"a": 12.303, "b": 4.379, "c": 11.67}, "sites": [["Y", "4c", 0.0545, 0.25, 0.1315], ["Y", "4c", 0.2408, 0.25, 0.7929], ["Y", "4c", 0.3812, 0.25, 0.0458], ["Ir", "4c", 0.126, 0.25, 0.3708], ["Sn", "4c", 0.0024, 0.25, 0.6921], ["Sn", "4c", 0.3121, 0.25, 0.4997]], "relaxed_in": "r²SCAN", "starting_structure": "a calculated one from the Alexandria database"}, "ground_state": {"method": "r²SCAN", "program": "dft", "energy_above_hull_meV_per_atom": 2, "band_gap_eV": 0.0, "band_gap_with_spin_orbit_eV": 0.0, "magnetic_order": "ferromagnetic", "kind_of_order_is_decided_in_this_method": false}, "notes_on_the_results": {"notes": ["HSE06 loses the moments that r²SCAN has, so its result is for a state without any.", "The remaining notes are on the crystal's structure and ground state.", "DFT often gives a metal weak moments that the real one lacks, so this one's may not be real."]}, "run_times": {"this_property": ["HSE06 single point with band energies (24 atoms, 24 k-points, bands at 9 k-points, spin-polarised): 2.0 min on 32 vCPUs (AMD EPYC)."]}}